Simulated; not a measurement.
{"formula": "C2H2AgN3", "space_group": "P-1", "property": "relaxed structure and formation energy", "method": {"name": "r²SCAN+rVV10", "program": "dft", "known_error": "On molecular and organic crystals with hydrogen in our tests, none with a Hubbard U, it put 14 formation energies 0.1 eV per atom below their measured enthalpies, and made volumes 5% too small, on average. Its competing phases and elements may have used any of our builds. Put on one zero, their energies agreed within 0.13 meV per atom in nine of ten, but about one magnetic run in fifty ended in another state."}, "notes": ["The hull is built from a list of measured and predicted phases of these elements, in the same method. Most of those were relaxed by a learned potential and then loosely by DFT, which in a few left the potential's cell as it was.", "In our tests the cohesive energies of 22 transition metals missed by 0.4 eV per atom on average, and a compound carries its elements' errors in proportion.", "The formation energy leaves out zero-point energy, which matters with so much hydrogen.", "An organic compound can lie far above the hull and still keep, since its bonds change only over high barriers.", "The groups are judged by their atoms' distances, and leave out bonds to metals.", "A label such as Ag1 counts that element's sites, in the structure's order.", "The formation energy is relative to fcc Ag, graphite, N₂ molecules and H₂ molecules.", "Our list of phases has no other structure of this formula, so none was compared.", "The gap in r²SCAN+rVV10 is typically 20 to 30% too narrow, by our tests."], "caution": "Some of these results are doubtful; see the notes after them.", "values": {"formation_energy_eV_per_atom": 0.122, "energy_above_hull_meV_per_atom": 272, "cohesive_energy_eV_per_atom": 4.58, "band_gap_eV": 3.67, "gap_is_direct": false, "least_direct_gap_eV": 3.7, "density_g_per_cm3": 3.18, "volume_Å3_per_atom": 11.47, "magnetic_order": "none", "covalent_groups_of_non_metals_per_formula_unit": {"C2H2N3": 1}, "dimensions_of_bonding": 3, "is_polar": false, "nearest_neighbours_Å": {"C–H": 1.08, "C–N": 1.32, "Ag–N": 2.19}, "neighbours": {"Ag1": "3 N (1 at 2.19, 1 at 2.20 and 1 at 2.28 Å) and 2 Ag at 3.03 and 3.18 Å [AgN₃ trigonal plane]", "Ag2": "4 N (3 at 2.19 to 2.25 and 1 at 2.95 Å) and 1 Ag at 3.16 Å [AgN₄, with angles of 77 to 125°; 2 more N at 3.19 to 3.21 Å]", "Ag3": "3 N (2 at 2.22 and 1 at 2.23 Å) and 1 Ag at 2.93 Å [AgN₃ trigonal plane]", "Ag4": "7 N (3 at 2.21 to 2.25 and 4 at 2.98 to 3.26 Å) and 2 Ag at 3.16 and 3.18 Å [1 more N at 3.62 Å]", "C1, C2, C3, C4, C5, C6, C7 and C8": "1 H at 1.08 Å and 2 N at 1.32 to 1.35 Å (N–C–N 112 to 113°)", "N1, N3, N5, N9, N10 and N12": "1 C at 1.32 to 1.33 Å, 1 N at 1.37 Å (C–N–N 106°) and 1 Ag at 2.22 to 2.28 Å", "N2 and N11": "1 C at 1.32 Å, 1 N at 1.37 Å (C–N–N 106°) and 2 Ag (1 at 2.19 to 2.22 and 1 at 2.95 to 2.98 Å)", "N4, N6, N7 and N8": "2 C at 1.34 to 1.35 Å (103° apart) and 1 Ag at 2.19 to 2.22 Å", "H1, H2, H3, H4, H5, H6, H7 and H8": "1 C at 1.08 Å"}, "shortest_distances_of_other_pairs_Å": {"Ag–C": 3.15}, "lowest_mixture_of_other_formulas": [{"formula": "C3H6N6", "space_group": "P2_1/c", "share_of_atoms": 0.625, "formation_energy_eV_per_atom": -0.23}, {"formula": "N2", "space_group": "P4_2/mnm", "share_of_atoms": 0.125, "formation_energy_eV_per_atom": -0.047, "structure_is_from": "the Materials Project"}, {"formula": "Ag", "share_of_atoms": 0.125}, {"formula": "C", "share_of_atoms": 0.125}], "energy_above_that_mixture_meV_per_atom": 272}, "measured": ["Measured at an unlisted temperature: a = 8.127 Å, b = 8.716 Å, c = 11.438 Å, α = 80.18°, β = 79.31° and γ = 84.15° (Zhang et al., Journal of the American Chemical Society, 2005; COD 4100613). The relaxed volume is 6.2% smaller. In the measured cell, the relaxed fractional coordinates put every atom but H within 0.18 Å of its measured place, and every H within 0.27 Å. A measured place of H is often rough, above all where it was found with X-rays, which hardly see H and put it too near the atom that it is bonded to.", "Measured: volume 12.23 Å³/atom (293 K, diffraction)."], "structure": {"cell": {"a": 7.708, "b": 8.64, "c": 11.425, "alpha": 80, "beta": 78.46, "gamma": 86.79}, "sites": [["Ag", "2i", 0.0853, 0.1594, 0.461], ["Ag", "2i", 0.1913, 0.6112, 0.7522], ["Ag", "2i", 0.3615, 0.925, 0.9597], ["Ag", "2i", 0.407, 0.3163, 0.2646], ["C", "2i", 0.046, 0.1317, 0.0972], ["C", "2i", 0.179, 0.6044, 0.3774], ["C", "2i", 0.1985, 0.011, 0.2189], ["C", "2i", 0.259, 0.1004, 0.7046], ["C", "2i", 0.2643, 0.457, 0.0136], ["C", "2i", 0.3029, 0.4621, 0.5069], ["C", "2i", 0.3466, 0.9319, 0.5922], ["C", "2i", 0.4153, 0.3339, 0.8831], ["N", "2i", 0.0007, 0.1944, 0.1971], ["N", "2i", 0.1003, 0.116, 0.2761], ["N", "2i", 0.1314, 0.665, 0.4783], ["N", "2i", 0.1689, 0.0152, 0.1063], ["N", "2i", 0.2126, 0.5719, 0.5627], ["N", "2i", 0.2473, 0.0644, 0.5965], ["N", "2i", 0.2875, 0.4773, 0.3902], ["N", "2i", 0.2872, 0.446, 0.8952], ["N", "2i", 0.361, 0.999, 0.763], ["N", "2i", 0.3691, 0.359, 0.0713], ["N", "2i", 0.4181, 0.8893, 0.6894], ["N", "2i", 0.4673, 0.2788, 0.9863], ["H", "2i", -0.0098, 0.1698, 0.0171], ["H", "2i", 0.1346, 0.652, 0.2943], ["H", "2i", 0.193, 0.2005, 0.7408], ["H", "2i", 0.1699, 0.5364, 0.0572], ["H", "2i", 0.2932, 0.933, 0.2588], ["H", "2i", 0.3665, 0.8668, 0.5179], ["H", "2i", 0.3813, 0.3709, 0.5504], ["H", "2i", 0.4706, 0.2936, 0.7989]], "relaxed_in": "r²SCAN+rVV10", "before_relaxation": {"source": "a measured one from the Crystallography Open Database", "space_group": "P-1", "cell": {"a": 8.127, "b": 8.716, "c": 11.438, "alpha": 80.18, "beta": 79.31, "gamma": 84.15}, "sites": [["Ag", "2i", 0.0833, 0.1647, 0.4682], ["Ag", "2i", 0.1827, 0.6132, 0.7495], ["Ag", "2i", 0.3558, 0.922, 0.966], ["Ag", "2i", 0.4051, 0.32, 0.2572], ["C", "2i", 0.0565, 0.1324, 0.1034], ["C", "2i", 0.1762, 0.5982, 0.3768], ["C", "2i", 0.206, 0.0136, 0.2249], ["C", "2i", 0.248, 0.0878, 0.7113], ["C", "2i", 0.2706, 0.4599, 0.0063], ["C", "2i", 0.3031, 0.4614, 0.5036], ["C", "2i", 0.3459, 0.9277, 0.5946], ["C", "2i", 0.4143, 0.3357, 0.8775], ["N", "2i", 0.0104, 0.1968, 0.2013], ["N", "2i", 0.1095, 0.1184, 0.2817], ["N", "2i", 0.1283, 0.6607, 0.4756], ["N", "2i", 0.1773, 0.0166, 0.1122], ["N", "2i", 0.2129, 0.57, 0.5601], ["N", "2i", 0.2433, 0.058, 0.601], ["N", "2i", 0.2861, 0.4742, 0.3884], ["N", "2i", 0.2919, 0.4515, 0.8887], ["N", "2i", 0.3461, 0.9854, 0.7711], ["N", "2i", 0.3698, 0.3589, 0.0656], ["N", "2i", 0.4104, 0.8784, 0.6943], ["N", "2i", 0.4644, 0.2767, 0.9804], ["H", "2i", 0.0094, 0.1643, 0.0343], ["H", "2i", 0.137, 0.6369, 0.3053], ["H", "2i", 0.1879, 0.1725, 0.7429], ["H", "2i", 0.1928, 0.5306, 0.0429], ["H", "2i", 0.2856, 0.9448, 0.2591], ["H", "2i", 0.3694, 0.8771, 0.5275], ["H", "2i", 0.3718, 0.3833, 0.5405], ["H", "2i", 0.4587, 0.3009, 0.8049]]}}, "notes_on_the_results": {"notes": ["DFT reaches this structure both by itself and after a learned potential has taken the relaxation's first steps. No distortion of lower symmetry was looked for, except any that an order of spins or orbitals brings, so the crystal may be unstable against one.", "Its volume ends 6% smaller than in the measured structure from which it began.", "Through its 3 to 7 N, each Ag shares edges with 0 to 2 Ag, and a corner with 0 to 1 Ag. That count leaves out C.", "The crystal's strongest bonds, judged by their lengths, formed layers before its relaxation, and now form a three-dimensional network. A bond that joins them, Ag–Ag, has shortened from 3.44 to 3.16 Å.", "The relaxed crystal is itself among the listed phases, and the Materials Project or the COD lists a sample in its space group.", "No moments survive from a start with parallel spins.", "The band gap is indirect, from a point near k = (0.32, 0.25, −0.09) to Γ. The least direct gap lies at Γ. Here k is in the reciprocal axes of the conventional cell."]}, "run_times": {"relaxation_and_ground_state": ["The learned potential PET-MAD, first guess at the structure, which DFT may not use (64 atoms): 39 s on 4 vCPUs (AMD EPYC).", "r²SCAN+rVV10 single point, 3 runs (64 atoms): from 18 s (18 k-points, spin-polarised) to 26 s (60 k-points) on 16 vCPUs (AMD EPYC), summing to 68 s.", "r²SCAN+rVV10 relaxation, 4 runs (64 atoms): from 12 s (12 k-points, 2 steps) to 38 s (18 k-points, 9 steps) on 16 vCPUs (AMD EPYC), summing to 91 s.", "r²SCAN+rVV10 single point with band energies, 2 runs (64 atoms, 18 k-points): 19 s (bands at 22 k-points) and 40 s (bands at 86 k-points) on 16 vCPUs (AMD EPYC).", "Together these used 61 vCPU-minutes."]}}